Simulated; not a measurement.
{"formula": "Ba4AsSe2", "space_group": "Cmcm", "property": "electric field gradients and quadrupole couplings", "method": {"name": "r²SCAN+rVV10", "program": "dft", "known_error": "In our tests on 74 crystals, none a known magnet or with a U, 83 quadrupole couplings lay typically 10% from the measured ones, but small ones can be far off, and in four salts with nearly degenerate d orbitals Fe's Mössbauer splittings were mostly 1.6 to 3 times too large."}, "notes": ["The gradients are for atoms at rest. Vzz is the tensor's principal value of largest size. A coupling is the size of eQVzz/h, for the isotope's tabulated quadrupole moment Q (Stone, IAEA, INDC(NDS)-0833, 2021). A site's number counts its element's sites in the structure's order.", "The gradients are those of the magnetic state, whose order, uneven filling of the orbitals or slight distortion can give a site a gradient or an asymmetry that the structure's symmetry forbids. Where it makes a site's atoms differ, the largest is given. An NQR line leaves out the hyperfine field of that order, which would split it.", "The remaining notes are on the crystal's structure and ground state.", "r²SCAN+rVV10 can give a metal moments that are too large, or that the real one lacks, and can choose the wrong order."], "caution": "Some of these results are doubtful; see the notes after them.", "structure": {"cell": {"a": 4.644, "b": 15.111, "c": 15.492}, "sites": [["Ba", "4a", 0, 0, 0], ["Ba", "4c", 0, 0.4568, 0.25], ["Ba", "8f", 0, 0.2766, 0.6293], ["As", "4c", 0, 0.114, 0.25], ["Se", "8f", 0, 0.3644, 0.0592]], "relaxed_in": "r²SCAN+rVV10", "starting_structure": "a calculated one from the Alexandria database"}, "values": {"sites": {"Ba1": {"Vzz_1e21_V_per_m2": 16.8, "asymmetry": 0.08, "isotope": "137Ba", "quadrupole_coupling_size_MHz": 95.6, "highest_NQR_line_MHz": 47.9}, "Ba2": {"Vzz_1e21_V_per_m2": 2.11, "asymmetry": 0.62, "isotope": "137Ba", "quadrupole_coupling_size_MHz": 12.0, "highest_NQR_line_MHz": 6.38}, "Ba3": {"Vzz_1e21_V_per_m2": 7.36, "asymmetry": 0.25, "isotope": "137Ba", "quadrupole_coupling_size_MHz": 42.0, "highest_NQR_line_MHz": 21.2}, "As": {"Vzz_1e21_V_per_m2": -8.64, "asymmetry": 0.91, "Vzz_axis": "along a", "isotope": "75As", "quadrupole_coupling_size_MHz": 65.0, "highest_NQR_line_MHz": 36.7}, "Se": {"Vzz_1e21_V_per_m2": 0.54, "asymmetry": 0.17}}}, "ground_state": {"method": "r²SCAN+rVV10", "program": "dft", "energy_above_hull_meV_per_atom": 70, "magnetic_order": "ferromagnetic", "kind_of_order_is_decided_in_this_method": false}, "notes_on_the_results": {"notes": ["By Löwdin's projections, As's p orbital along the axis of Vzz holds 1.39 electrons, and the two across it 1.33 each on average. These counts move charge from anions to cations, so they compare only between sites with like neighbours, and to about 0.03 electron. In our tests an imbalance of under 0.2 electron followed the gradient poorly.", "At Ba1, Ba2, Ba3 and Se, a coarser mesh of k-points may change the gradient by up to a quarter, or by 0.04 × 10²¹ V/m² where it is small.", "Where the asymmetry is near 1, Vzz's sign and axis say little.", "The remaining notes are on the crystal's structure and ground state.", "The magnetic order is undecided, since a rougher run with opposed spins, which are slight within the atomic spheres, ended near or below parallel spins and wasn't followed up.", "The ground state's bands, in r²SCAN+rVV10, touch or overlap only slightly, and that functional can close a real gap."]}, "run_times": {"this_property": ["r²SCAN+rVV10 single point with electric field gradients, 2 runs (14 atoms, spin-polarised): 96 s (192 k-points) and 3.0 min (450 k-points) on 16 vCPUs (Intel Xeon).", "r²SCAN+rVV10 single point (14 atoms, 192 k-points, spin-polarised): 2.5 min on 16 vCPUs (Intel Xeon).", "Together these used 1.9 vCPU-hours."]}}